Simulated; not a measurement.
{"formula": "VMnAs", "space_group": "P4/nmm", "property": "phonon-limited electrical resistivity", "method": {"name": "An attempt at harmonic phonons and their coupling to each spin's electrons by linear response in PBEsol, without spin–orbit coupling", "program": "dft", "known_error": "It leaves out magnons and disorder of the spins, and in our tests it gave 0.24 to 0.79 times the measured resistivities of seven magnets that are ordered at 300 K, and Fe's current a polarisation of 21%, against 77% measured in a film (arXiv:2412.20531)."}, "notes": ["It's in PBEsol since we don't run r²SCAN's linear response on magnets.", "The remaining notes are on the crystal's structure and ground state.", "r²SCAN can give a metal moments that are too large, or that the real one lacks, and can choose the wrong order.", "r²SCAN's large moments on Mn made several metals' volumes over 5% too large in our tests."], "caution": "The crystal's structure or ground state is in some doubt; see the notes after the results.", "values": {"resistivity_300K_microohm_cm": null}, "structure": {"origin_choice": 2, "cell": {"a": 3.723, "c": 6.461}, "sites": [["V", "2a", 0.75, 0.25, 0], ["Mn", "2c", 0.25, 0.25, 0.3411], ["As", "2c", 0.25, 0.25, 0.7308]], "relaxed_in": "r²SCAN", "starting_structure": "a measured one from the Crystallography Open Database"}, "ground_state": {"method": "r²SCAN", "program": "dft", "energy_above_hull_meV_per_atom": 0, "magnetic_order": "antiferromagnetic"}, "notes_on_the_results": {"notes": ["No value is given. In PBEsol it has an imaginary harmonic phonon, of 2.6i meV at q = (0.2, 0.2, 0) in the reciprocal axes of the cell that is given, but the energy's curvature along that mode is only −0.098 eV/Å². That is small enough to be an error of the meshes or the functional. In that phonon, V has 49% of the atoms' mean square displacement, As 28% and Mn 22%. That displacement is 99% in the plane of a and b. Of the mean square motion between V and its nearest neighbours (V and As), 4% is along the bonds and the rest across them. The run stops at the first phonon past about 2.5i meV, so any that it hadn't reached may be more strongly imaginary. There were 4 runs, in which the phonons' mesh, the k-points and the Fermi surface's mesh stood for supercells of the following widths. At 12, 37 and 99 Å, some phonons came out imaginary between the calculated wavevectors. At 14, 28 and 100 Å, a calculated phonon was imaginary, at 1.7i meV. At 18, 36 and 107 Å, a calculated phonon was imaginary, at 2.6i meV. At 18, 53 and 107 Å, the same happened. For the linear response, the crystal was first relaxed again in PBEsol, where its volume is 10.5% smaller, its cell's proportions change by 3% and its atoms move by up to 0.10 Å. The moments within its atoms' spheres are 36% below the ground state's.", "The remaining notes are on the crystal's structure and ground state.", "Learned potentials relaxed some other structures of this formula and put them higher, and DFT didn't calculate them, so one may still be lower."]}, "run_times": {"this_property": ["PBEsol single point, 2 runs (6 atoms, spin-polarised): 8 s (100 k-points) and 24 s (1,152 k-points) on 4 vCPUs (AMD EPYC).", "PBEsol relaxation (6 atoms, 392 k-points, spin-polarised, 7 steps): 29 s on 4 vCPUs (AMD EPYC).", "PBEsol DFPT electron–phonon coupling with its ground state and Boltzmann resistivity, stopped early after an imaginary phonon, 4 runs (6 atoms, spin-polarised): from 11 min (256 k-points, 32-point q-mesh) to 32 min (2,025 k-points, 75-point q-mesh) on 60 vCPUs (AMD EPYC), summing to 76 min.", "Together these used 76 vCPU-hours."]}}